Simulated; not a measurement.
{"series": "Ions by the loss of NiPr2 from MMe3(NiPr2), in the gas", "what_changes": "the central atom, M", "about": "These values are gathered from the members' own records, and the series may have further members that aren't given here. A pair of members is compared in the methods that have both. The methods disagree on it if two put it in opposite orders, each by more than any stated margin, and it's otherwise too close to tell if one is within that margin. Signs are counted likewise. A percentage is null where the mean size is within the margin. Agreement between methods doesn't show that they're right.", "quantities": [{"quantity": "the threshold at 0 K of dissociative attachment, with the electron on what is lost, in eV", "methods_and_checks": ["A threshold is the least energy that an electron has to bring for the parts at rest, with no barrier or resonance calculated, and a negative one means that the step gives out energy. Single points in PySCF, in a triple-zeta basis with diffuse functions (quadruple zeta for CCSD(T)), on ωB97X-D3(BJ) structures, with a shared spin–orbit shift and, unless the value is vertical, zero-point energy. A member may never have been made. Each ion has the lowest form that any start reached. Other isomers weren't searched for, and may lie lower. Thresholds of attachment aren't checked against measurements."], "members": [{"member": "e⁻ + SiMe3(NiPr2) → SiMe3 + NiPr2⁻", "ωB97M-V": 3.3, "PBE0-D3(BJ)": 3.08, "r²SCAN-D4": 2.89, "B2GP-PLYP-D3(BJ)": 3.18}, {"member": "e⁻ + GeMe3(NiPr2) → GeMe3 + NiPr2⁻", "ωB97M-V": 2.4, "PBE0-D3(BJ)": 2.32, "r²SCAN-D4": 2.13, "B2GP-PLYP-D3(BJ)": 2.44}, {"member": "e⁻ + SnMe3(NiPr2) → SnMe3 + NiPr2⁻", "ωB97M-V": 1.95, "PBE0-D3(BJ)": 1.88, "r²SCAN-D4": 1.69, "B2GP-PLYP-D3(BJ)": 1.99}], "agreement": {"margin": 0.05, "all methods": {"on_each_member's_sign": {"agree": 3, "disagree": 0}, "on_each_pair's_order": {"agree": 3, "disagree": 0}}, "PBE0-D3(BJ) against ωB97M-V": {"on_each_member's_sign": {"agree": 3, "disagree": 0}, "on_each_pair's_order": {"agree": 3, "disagree": 0}, "mean_difference": -0.123, "mean_absolute_difference_as_percent_of_the_mean_size": 4.8, "mean_absolute_difference_in_changes_between_members_as_percent_of_their_mean_size": 11.1}, "r²SCAN-D4 against ωB97M-V": {"on_each_member's_sign": {"agree": 3, "disagree": 0}, "on_each_pair's_order": {"agree": 3, "disagree": 0}, "mean_difference": -0.313, "mean_absolute_difference_as_percent_of_the_mean_size": 12.3, "mean_absolute_difference_in_changes_between_members_as_percent_of_their_mean_size": 11.1}, "B2GP-PLYP-D3(BJ) against ωB97M-V": {"on_each_member's_sign": {"agree": 3, "disagree": 0}, "on_each_pair's_order": {"agree": 3, "disagree": 0}, "mean_difference": -0.0133, "mean_absolute_difference_as_percent_of_the_mean_size": 2.6, "mean_absolute_difference_in_changes_between_members_as_percent_of_their_mean_size": 11.9}}}, {"quantity": "the threshold at 0 K of dissociative ionisation, in eV", "methods_and_checks": ["A threshold is the least energy that an electron has to bring for the parts at rest, with no barrier or resonance calculated, and a negative one means that the step gives out energy. Single points in PySCF, in a triple-zeta basis with diffuse functions (quadruple zeta for CCSD(T)), on ωB97X-D3(BJ) structures, with a shared spin–orbit shift and, unless the value is vertical, zero-point energy. A member may never have been made. Each ion has the lowest form that any start reached. Other isomers weren't searched for, and may lie lower. The check that follows covers only the members that are marked as within it. On 16 measured thresholds of dissociative ionisation (of halomethanes, three hydrides and three carbonyls), ωB97M-V is off by a mean of 0.25 eV (2.1%), which passes the limit of 3% that was set beforehand, as do its trends."], "members": [{"member": "e⁻ + SiMe3(NiPr2) → SiMe3⁺ + NiPr2 + 2 e⁻", "ωB97M-V": 10.08, "PBE0-D3(BJ)": 9.95, "r²SCAN-D4": 9.83, "B2GP-PLYP-D3(BJ)": 10.08}, {"member": "e⁻ + GeMe3(NiPr2) → GeMe3⁺ + NiPr2 + 2 e⁻", "ωB97M-V": 9.37, "PBE0-D3(BJ)": 9.22, "r²SCAN-D4": 9.15, "B2GP-PLYP-D3(BJ)": 9.43}, {"member": "e⁻ + SnMe3(NiPr2) → SnMe3⁺ + NiPr2 + 2 e⁻", "ωB97M-V": 8.99, "PBE0-D3(BJ)": 8.81, "r²SCAN-D4": 8.74, "B2GP-PLYP-D3(BJ)": 9.01}], "agreement": {"margin": 0.05, "all methods": {"on_each_member's_sign": {"agree": 3, "disagree": 0}, "on_each_pair's_order": {"agree": 3, "disagree": 0}}, "PBE0-D3(BJ) against ωB97M-V": {"on_each_member's_sign": {"agree": 3, "disagree": 0}, "on_each_pair's_order": {"agree": 3, "disagree": 0}, "mean_difference": -0.153, "mean_absolute_difference_as_percent_of_the_mean_size": 1.6, "mean_absolute_difference_in_changes_between_members_as_percent_of_their_mean_size": 4.6}, "r²SCAN-D4 against ωB97M-V": {"on_each_member's_sign": {"agree": 3, "disagree": 0}, "on_each_pair's_order": {"agree": 3, "disagree": 0}, "mean_difference": -0.24, "mean_absolute_difference_as_percent_of_the_mean_size": 2.5, "mean_absolute_difference_in_changes_between_members_as_percent_of_their_mean_size": 2.8}, "B2GP-PLYP-D3(BJ) against ωB97M-V": {"on_each_member's_sign": {"agree": 3, "disagree": 0}, "on_each_pair's_order": {"agree": 3, "disagree": 0}, "mean_difference": 0.0267, "mean_absolute_difference_as_percent_of_the_mean_size": 0.3, "mean_absolute_difference_in_changes_between_members_as_percent_of_their_mean_size": 5.5}}}, {"quantity": "the threshold at 0 K of dissociative attachment, with the electron on what remains, in eV", "methods_and_checks": ["A threshold is the least energy that an electron has to bring for the parts at rest, with no barrier or resonance calculated, and a negative one means that the step gives out energy. Single points in PySCF, in a triple-zeta basis with diffuse functions (quadruple zeta for CCSD(T)), on ωB97X-D3(BJ) structures, with a shared spin–orbit shift and, unless the value is vertical, zero-point energy. A member may never have been made. Each ion has the lowest form that any start reached. Other isomers weren't searched for, and may lie lower. Thresholds of attachment aren't checked against measurements."], "members": [{"member": "e⁻ + SiMe3(NiPr2) → SiMe3⁻ + NiPr2", "ωB97M-V": 3.11, "PBE0-D3(BJ)": 2.99, "r²SCAN-D4": 2.86, "B2GP-PLYP-D3(BJ)": 3.15}, {"member": "e⁻ + GeMe3(NiPr2) → GeMe3⁻ + NiPr2", "ωB97M-V": 1.91, "PBE0-D3(BJ)": 1.86, "r²SCAN-D4": 1.65, "B2GP-PLYP-D3(BJ)": 2.02}, {"member": "e⁻ + SnMe3(NiPr2) → SnMe3⁻ + NiPr2", "ωB97M-V": 1.13, "PBE0-D3(BJ)": 1.04, "r²SCAN-D4": 0.83, "B2GP-PLYP-D3(BJ)": 1.16}], "agreement": {"margin": 0.05, "all methods": {"on_each_member's_sign": {"agree": 3, "disagree": 0}, "on_each_pair's_order": {"agree": 3, "disagree": 0}}, "PBE0-D3(BJ) against ωB97M-V": {"on_each_member's_sign": {"agree": 3, "disagree": 0}, "on_each_pair's_order": {"agree": 3, "disagree": 0}, "mean_difference": -0.0867, "mean_absolute_difference_as_percent_of_the_mean_size": 4.2, "mean_absolute_difference_in_changes_between_members_as_percent_of_their_mean_size": 3.5}, "r²SCAN-D4 against ωB97M-V": {"on_each_member's_sign": {"agree": 3, "disagree": 0}, "on_each_pair's_order": {"agree": 3, "disagree": 0}, "mean_difference": -0.27, "mean_absolute_difference_as_percent_of_the_mean_size": 13.2, "mean_absolute_difference_in_changes_between_members_as_percent_of_their_mean_size": 2.5}, "B2GP-PLYP-D3(BJ) against ωB97M-V": {"on_each_member's_sign": {"agree": 3, "disagree": 0}, "on_each_pair's_order": {"agree": 3, "disagree": 0}, "mean_difference": 0.06, "mean_absolute_difference_as_percent_of_the_mean_size": 2.9, "mean_absolute_difference_in_changes_between_members_as_percent_of_their_mean_size": 4.0}}}]}